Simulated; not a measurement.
{"formula": "LaRu2Zn2C", "space_group": "P4/mmm", "property": "Bader charges", "method": {"name": "r²SCAN, with Bader's analysis of the density", "program": "our DFT code", "known_error": "In our tests on over 100 crystals, our DFT code's and VASP's mean charges of an element differed by 0.01 e in the median, and by about 0.3 e at most, in perchlorates, where our DFT code's match a calculation with all the electrons."}, "notes": ["A Bader charge is not an oxidation state: in a salt it's usually smaller, and in an alloy it also counts how the atoms share the space.", "Our own script averages the atoms' charges, and gives any maximum of the density on a bond between two like atoms of a non-metal or metalloid to those atoms.", "Electrons between the atoms, as in an electride, count as an atom's unless the density has a maximum there."], "structure": {"cell": {"a": 4.111, "c": 5.609}, "sites": [["La", "1a", 0, 0, 0], ["Ru", "2e", 0, 0.5, 0.5], ["Zn", "2h", 0.5, 0.5, 0.2245], ["C", "1b", 0, 0, 0.5]], "relaxed_in": "r²SCAN", "starting_structure": "a calculated one from the Alexandria database"}, "values": {"mean_charges_e": {"La": 1.55, "Ru": -0.1, "Zn": -0.14, "C": -1.06}, "mean_basin_volumes_Å3": {"La": 21.0, "Ru": 16.7, "Zn": 15.3, "C": 9.9}}, "ground_state": {"method": "r²SCAN", "program": "our DFT code", "energy_above_hull_meV_per_atom": 0, "magnetic_order": "none"}, "run_times": {"this_property": ["Our DFT code, r²SCAN single point with Bader charges (6 atoms, 864 k-points): 17 s on 4 vCPUs (AMD EPYC)."]}}